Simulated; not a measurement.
{"formula": "Ba5As2O2", "space_group": "Ima2", "property": "Seebeck coefficient against doping and temperature", "of": {"carriers": "electrons"}, "method": {"name": "Boltzmann equation at a constant relaxation time, on r²SCAN's bands with spin–orbit coupling and without rVV10", "program": "The DFT code and BoltzTraP2 26.3.1", "known_error": "In our only tests with gaps over 1 eV in r²SCAN, on three oxides and TiCoSb, whose gaps reach 2.2 eV, it fell short of all 14 measured coefficients, typically by a third. Our checks add no k-points between the lines that a note describes, so a value can occasionally be off by several times what they show, above all where many bands cross near an edge, as in a supercell."}, "notes": ["Each mass is that of one parabolic band with as many electrons and the same conductivity or Seebeck coefficient.", "The values without an axis are for grains of all orientations side by side.", "While one sign of carrier conducts, the coefficient depends on how the relaxation time changes with energy, and not on its length. The second set of values has scattering in proportion to the density of states, which in doped crystals missed measurements by more, nearly always falling short, and sometimes had the wrong sign.", "Doping only moves the Fermi level in the static crystal's bands, which is crude at 10²¹ per cm³. Phonon drag and polarons are left out, and whether the crystal can be so doped or so heated isn't calculated.", "The remaining notes are on the crystal's structure and ground state.", "The gap in r²SCAN+rVV10 is typically 20 to 30% too narrow, by our tests."], "values": {"net_doping_per_cm3": [1e+18, 1e+19, 1e+20, 1e+21], "seebeck_coefficient_microvolt_per_K": {"300 K": [-361, -179, -70, -33], "600 K": [-482, -291, -147, -63], "900 K": [-575, -381, -211, -94]}, "seebeck_coefficient_with_scattering_by_density_of_states_microvolt_per_K": {"300 K": [-301, -121, -2, 7], "600 K": [-394, -202, -42, 13], "900 K": [-464, -268, -91, 8]}, "seebeck_coefficient_by_axis_microvolt_per_K": {"a": {"300 K": [-365, -182, -56, -10], "600 K": [-468, -275, -114, -26], "900 K": [-540, -344, -167, -55]}, "b": {"300 K": [-354, -172, -81, -42], "600 K": [-492, -304, -174, -73], "900 K": [-601, -408, -240, -103]}, "c": {"300 K": [-361, -179, -84, -36], "600 K": [-497, -307, -170, -74], "900 K": [-600, -406, -236, -108]}}, "conductivity_over_relaxation_time_1e18_per_ohm_m_s": {"300 K": [0.073, 0.69, 5.0, 28], "600 K": [0.057, 0.55, 4.4, 25], "900 K": [0.043, 0.42, 3.7, 22]}, "conductivity_over_relaxation_time_by_axis_1e18_per_ohm_m_s": {"a": {"300 K": [0.11, 1.0, 7.3, 18], "600 K": [0.081, 0.78, 5.7, 17], "900 K": [0.054, 0.52, 4.2, 15]}, "b": {"300 K": [0.053, 0.49, 3.4, 32], "600 K": [0.041, 0.4, 3.4, 28], "900 K": [0.034, 0.34, 3.1, 23]}, "c": {"300 K": [0.061, 0.57, 4.4, 33], "600 K": [0.05, 0.48, 4.2, 30], "900 K": [0.041, 0.4, 3.7, 27]}}, "undoped_seebeck_coefficient_microvolt_per_K": {"900 K": -482}, "undoped_seebeck_coefficient_with_scattering_by_density_of_states_microvolt_per_K": {"900 K": -744}, "undoped_seebeck_coefficient_by_axis_microvolt_per_K": {"a": {"900 K": -470}, "b": {"900 K": -552}, "c": {"900 K": -442}}, "undoped_conductivity_over_relaxation_time_1e18_per_ohm_m_s": {"900 K": 0.0014}, "undoped_conductivity_over_relaxation_time_by_axis_1e18_per_ohm_m_s": {"a": {"900 K": 0.0017}, "b": {"900 K": 0.0011}, "c": {"900 K": 0.0014}}, "undoped_carriers_of_each_sign_per_cm3": {"900 K": 2.6e+16}, "fermi_level_above_the_conduction_band_bottom_eV": {"300 K": [-0.04, 0.03, 0.17, 0.4], "600 K": [-0.15, -0.03, 0.13, 0.38], "900 K": [-0.31, -0.12, 0.07, 0.34]}, "conductivity_mass_in_electron_masses": {"300 K": [0.39, 0.41, 0.56, 1.0], "600 K": [0.49, 0.51, 0.63, 1.1], "900 K": [0.66, 0.67, 0.77, 1.3]}, "seebeck_mass_in_electron_masses": {"300 K": [0.36, 0.37, 0.52, 1.1], "600 K": [0.46, 0.48, 0.64, 1.1], "900 K": [0.63, 0.64, 0.76, 1.1]}, "highest_power_factor_over_relaxation_time_1e10_W_per_m_K2_s": {"300 K": 4.4, "600 K": 13, "900 K": 21}, "doping_at_that_power_factor_per_cm3": {"300 K": 4e+20, "600 K": 4e+20, "900 K": 5e+20}, "seebeck_coefficient_at_that_power_factor_microvolt_per_K": {"300 K": -55, "600 K": -97, "900 K": -128}, "with_a_coefficient_of_at_least_100_microvolt_per_K": {"highest_power_factor_over_relaxation_time_1e10_W_per_m_K2_s": {"300 K": 2.3, "600 K": 13}, "doping_at_that_power_factor_per_cm3": {"300 K": 2e+19, "600 K": 4e+20}, "seebeck_coefficient_at_that_power_factor_microvolt_per_K": {"300 K": -127, "600 K": -101}}, "gap_of_these_bands_eV": 1.39}, "structure": {"cell": {"a": 20.949, "b": 7.514, "c": 7.258}, "sites": [["Ba", "4b", 0.25, 0.1224, 0], ["Ba", "8c", 0.0109, 0.2456, 0.1398], ["Ba", "8c", 0.1413, 0.5526, 0.9161], ["As", "8c", 0.1092, 0.5158, 0.3832], ["O", "4a", 0, 0, 0.3949], ["O", "4b", 0.25, 0.0694, 0.3518]], "relaxed_in": "r²SCAN+rVV10", "starting_structure": "a calculated one from the Open Quantum Materials Database"}, "ground_state": {"method": "r²SCAN+rVV10", "program": "dft", "energy_above_hull_meV_per_atom": 21, "magnetic_order": "none"}, "notes_on_the_results": {"notes": ["The bands have a gap of 1.39 eV, against a gap of 1.41 eV without spin–orbit coupling.", "Within 0.3 eV of their bottom, the conduction bands have minima at Γ (one valley) and at Γ (one valley, 0.20 eV higher).", "The sums count the calculated bands' states within 1.2 eV of the band edges, with BoltzTraP2's limit on the Fermi function's argument (fd._FD_XMAX) set to 60. For the second set, our script finds the mean squared velocity at each energy in bins of 0.005 meV, on up to eight randomly shifted k-meshes.", "BoltzTraP2 interpolated the bands from 272 k-points that symmetry leaves distinct, and misses further points near the edges by about 2 meV. The crystal's lattice planes lie up to 10.5 Å apart, so each k-point near a band edge was put on a line of 12 across the zone, at right angles to those planes. As a check, the sums were repeated with lines of half as many, and with a Fourier series that is smoother from one line to the next, each time with other random shifts. That changes the given tables of Seebeck coefficients and conductivities by 5% or less, with a coefficient's size taken as at least 86 μV/K and at most 500.", "The undoped values hang on the gap, and the coefficient above all on the assumption that electrons and holes have the same relaxation time. At 900 K they hold only for a perfect crystal, since a real one's defects can outnumber so few carriers. At 300 and 600 K so few carriers cross the gap that they aren't given.", "The highest power factor is sought among the dopings of 10¹⁷ to 10²¹ per cm³ that give the coefficient the carriers' own sign, and leave the Fermi level within 0.5 eV of the gap. At 300 and 600 K its coefficient is under 100 μV/K in size, so the carriers' own conduction of heat would leave a poor thermoelectric."]}, "run_times": {"this_property": ["r²SCAN single point, 2 runs (18 atoms): 23 s (24 k-points) and 56 s (75 k-points) on 4 vCPUs (AMD EPYC).", "r²SCAN single point with band energies, 3 runs (18 atoms, 24 k-points): from 17 s (bands at 23 k-points) to 23 s (bands at 46 k-points) on 16 vCPUs (AMD EPYC), summing to 57 s.", "r²SCAN+SOC single point with band energies, 3 runs (18 atoms, 24 k-points): from 70 s (bands at 18 k-points) to 2.8 min (bands at 76 k-points) on 16 vCPUs (Intel Xeon), summing to 5.7 min.", "r²SCAN+SOC single point with band energies (18 atoms, 24 k-points, bands at 156 k-points): 4.7 min on 16 vCPUs (Intel Xeon).", "BoltzTraP2, band interpolation and Boltzmann transport, 3 runs (18 atoms, 38 bands): from 25 s to 27 s (both of those: 272 irreducible k-points) on 4 vCPUs (AMD EPYC), summing to 78 s.", "BoltzTraP2, band interpolation and search for valleys (18 atoms, 38 bands, 122 irreducible k-points): 3 s on 4 vCPUs (AMD EPYC).", "Together these used 3.2 vCPU-hours."]}}